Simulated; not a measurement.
{"property": "XPS core-level shifts at a defect", "host": "zircon, ZrSiO₄", "formula": "ZrSiO4", "space_group": "I4_1/amd", "defect": "a vacancy of O next to an interstitial H", "symbol": "v_O–H_i(-3)", "charge": -3, "series": ["Core-level shifts of the host's atoms around an interstitial guest next to a vacancy of O in zircon, ZrSiO₄"], "method": "Every value is calculated by DFT, and not measured, in the plane-wave PAW program VASP 6.6.1. The cell has 180 sites, on a lattice from r²SCAN in our DFT code, with one mean-value k-point, a cutoff of 410 eV and the PAW files H, O, Si_GW and Zr_sv. The start is the lowest state of this charge in an earlier search of many sites, shapes and spins, in r²SCAN and HSE06. Its relaxation is in the meta-GGA r²SCAN, as a closed shell. That state's bonds, charges and core levels are used to choose at most three atoms, within 5.5 Å of the defect. On that structure, r²SCAN, the screened hybrid HSE06 and the GGA PBEsol give each one's binding energy as the difference of two total energies (ΔSCF), without and with a whole core hole. Its electron leaves the cell, the valence electrons relax, and the atoms and the other core electrons are held. The hole has no spin, and there is no spin–orbit coupling. Such an energy holds a constant of the PAW file, so only its shift is given, from a reference in the same supercell. Our own code aligns each cell with the perfect one by its far atoms' core levels, and takes out the potential of a charged defect's images, as Kumagai and Oba's point charges (Phys. Rev. B 89, 195205) in the crystal's calculated static permittivity. Bader charges are from critic2, with the smooth valence density summed in the whole density's basins, so they can differ from all-electron ones. The warm-ups start from neutral atoms' density, which in a charged cell draws a harmless warning from VASP's mixer (BRMIX).", "definitions": "A positive shift is to a higher binding energy. It's that between two peaks of one sample, with one Fermi level, in the limit of few defects. A defect that moves the Fermi level also moves all the peaks together, which isn't counted. A charged defect's own potential is counted, with no screening by free carriers or by a nearby defect of the other sign. The initial-state part is from the Kohn–Sham core level in the ground state, and the screening part is the rest, which is negative where the electrons screen the hole better than at the reference. The final state is the one that an SCF with a closed shell reached, and there are no satellites, widths or intensities. Few atoms lie beside a dilute defect, so a shift doesn't show that its peak could be seen. A small v is a vacancy.", "lab_check": "This method missed its lab check, whose mark was a mean miss of 25%. On 36 shifts of a host's atom with one or two known bonds changed, r²SCAN's mean miss was 0.63 eV, or 56% of the measured shifts' mean size (59% in HSE06 and 52% in PBEsol). Of the 34 that were measured at 0.3 eV or more, it gave 33 the right sign and 1 almost no shift, but it gave the smaller shift of Si–H in silicon the wrong sign. All are lines of O, C, Si, Ge or As, so no metal's line was checked, and none was measured at a lone defect in a bulk crystal. They are of the same bond at a surface, at an interface or in a film, where its strain, screening and charge differ. Our shift was too large in 13 of the 14 where our defect was charged (mostly O–H), and too small in 15 of the 22 where it was neutral. On 6 shifts between two forms of a guest, mostly in heavily doped or implanted samples, r²SCAN's mean miss was 2.55 eV (89%), with every sign right. Most of that miss is from two shifts in SiO₂ between forms of opposite charge, which it made about 2.5 times too large.", "known_error": "In our tests in r²SCAN, a cell about twice as large moved 35 shifts at 16 charged defects by a mean 0.02 eV (1.5% of their mean size) and at most 0.08, and 12 shifts at 6 neutral ones by a mean 0.04 eV (6%) and at most 0.15, at a deep defect in silicon. A cutoff of 600 eV with harder PAW files for the light elements moved 20 shifts by a mean 0.01 eV (0.7%). Like atoms' core levels in the perfect cells differ by up to 0.04 eV, and mostly by under 0.01, so a shift of under 0.1 eV means little. Searching 61 defects again, with three times the random moves, found a lower state at 7 of their 183 stable charges (4%).", "notes": ["H has no core level.", "In our tests on a few gas molecules, the frozen core of this PAW file for Si made Si 2p shifts about 10% larger than all-electron ΔSCF's in PySCF with bonds to F or Cl, and about 20% with bonds to O."], "lines": [{"line": "Zr 3d", "atom": "Zr3", "which": "the Zr whose bonds the defect changes most, or one of several such, which is on or near a site of its own, 1.5 Å from the nearest part of the defect", "neighbours_in_r²SCAN": "1 H at 1.89 Å, 6 O at 2.22 to 2.75 Å, 1 Si at 2.58 Å and 1 Zr at 3.07 Å", "Bader_charge_in_r²SCAN_e": 1.93, "against": "the line of Zr in the perfect crystal", "shift_eV": {"r²SCAN": -4.48, "HSE06": -4.86, "PBEsol": -4.06}, "agreement_between_methods": "The three methods agree on the sign. They span 0.80 eV, or 18% of their mean size.", "parts_in_r²SCAN_eV": {"initial_state": -3.51, "screening": -0.97}, "alignment_and_images_included_in_r²SCAN_eV": -0.75, "reference_sites_in_r²SCAN": [{"neighbours": "8 O at 2.13 to 2.28 Å", "Bader_charge_e": 2.75}]}, {"line": "O 1s", "atom": "O18", "which": "the O whose bonds the defect changes most, or one of several such, which is on or near a site of its own, 4.3 Å from the nearest part of the defect", "neighbours_in_r²SCAN": "1 Si at 1.58 Å and 1 Zr at 2.00 Å", "Bader_charge_in_r²SCAN_e": -1.48, "against": "the line of O in the perfect crystal", "note": "With the hole the lowest empty level lies only 0.19 eV in PBEsol above the highest filled one, at this k-point. So some charge may have fallen towards that hole, or another final state may lie close by, and this shift is less sure.", "shift_eV": {"r²SCAN": -1.45, "HSE06": -1.52, "PBEsol": -1.41}, "agreement_between_methods": "The three methods agree on the sign. They span 0.11 eV, or 8% of their mean size.", "parts_in_r²SCAN_eV": {"initial_state": -1.49, "screening": 0.04}, "alignment_and_images_included_in_r²SCAN_eV": -0.69, "reference_sites_in_r²SCAN": [{"neighbours": "1 Si at 1.62 Å and 2 Zr at 2.13 to 2.28 Å", "Bader_charge_e": -1.48}]}, {"line": "Si 2p", "atom": "Si2", "which": "the Si whose bonds the defect changes most, or one of several such, which is on or near a site of its own, 1.3 Å from the nearest part of the defect", "neighbours_in_r²SCAN": "3 O at 1.74 to 1.77 Å and 1 H at 1.76 Å", "Bader_charge_in_r²SCAN_e": 1.78, "against": "the line of Si in the perfect crystal", "shift_eV": {"r²SCAN": -2.92, "HSE06": -2.93, "PBEsol": -2.69}, "agreement_between_methods": "The three methods agree on the sign. They span 0.24 eV, or 8% of their mean size.", "parts_in_r²SCAN_eV": {"initial_state": -2.03, "screening": -0.89}, "alignment_and_images_included_in_r²SCAN_eV": -0.75, "reference_sites_in_r²SCAN": [{"neighbours": "4 O at 1.62 Å", "Bader_charge_e": 3.19}]}], "structure_in_r²SCAN": {"shape": "One H lies between the sites, with 1 Si at 1.76 Å and 1 Zr at 1.89 Å. A 3-fold site of O is empty, 1.06 Å from the H. Of the host's other atoms, these have drawn together: Zr–Si from 3.63 to 2.58 Å.", "largest_force_eV_per_Å": 0.03, "nearest_and_most_shifted_atoms": {"columns": "atom, x, y and z (Å from the defect's middle), Bader charge (e), and initial-state shift (eV; O 1s, Si 2p and Zr 3d) from its own site in the perfect crystal, or for one of the defect's own atoms from its reference", "rows": ["H1 0.067 -0.516 0.112 -0.59 –", "Si2 0.756 0.581 -1.077 +1.78 -2.03", "Zr3 -1.518 0.515 0.131 +1.93 -3.51", "O4 1.280 -1.675 1.481 -1.49 -0.95", "Zr5 1.088 0.518 1.751 +2.33 -2.19", "O6 2.234 0.487 -0.155 -1.46 -1.23", "O7 -0.051 -2.832 -0.742 -1.49 -0.72", "O8 -2.110 -1.596 0.702 -1.50 -1.09", "O9 -0.948 0.505 2.275 -1.51 -0.95", "Si10 1.173 -2.817 0.333 +3.18 -0.67", "O11 1.113 -0.674 -2.276 -1.43 -1.25", "O12 1.178 1.750 -2.303 -1.44 -1.21", "O13 -2.191 -0.768 -1.713 -1.50 -1.00", "O14 -2.204 1.787 -1.702 -1.50 -0.98", "O15 1.217 2.679 1.453 -1.50 -0.87", "O16 -2.062 2.633 0.699 -1.50 -1.05", "O17 -4.263 0.525 -0.067 -1.49 -1.59", "O18 -3.506 0.510 2.436 -1.48 -1.49"]}, "primitive_cell_Å": ["3.3114 3.3114 2.9940", "-3.3114 -3.3114 2.9940", "3.3114 -3.3114 -2.9940"], "supercell_matrix": [[-3, -2, -2], [2, 0, -1], [0, -1, 2]], "nearest_image_Å": 13.8}, "run_times": ["r²SCAN relaxation in VASP, with core levels and a triplet's single point (180 atoms): 1,325 s on 16 vCPUs (AMD EPYC).", "r²SCAN relaxation of the perfect cell in VASP, with core levels (180 atoms): 726 s on 16 vCPUs (AMD EPYC).", "r²SCAN single point in VASP, and its Bader charges in critic2, 2 runs (180 atoms): 300 to 317 s each on 16 vCPUs (AMD EPYC, Intel Xeon).", "r²SCAN single points without a core hole and with each, in VASP, from a semilocal warm-up, 4 runs (180 atoms): 454 to 1,638 s each on 16 vCPUs (AMD EPYC).", "HSE06 single point without a core hole, in VASP, from a semilocal warm-up, 2 runs (180 atoms): 1,585 to 1,613 s each on 16 vCPUs (AMD EPYC).", "HSE06 single point with a core hole, in VASP, from a semilocal warm-up, 6 runs (180 atoms): 1,175 to 1,931 s each on 16 vCPUs (AMD EPYC).", "PBEsol single points without a core hole and with each, in VASP, from a semilocal warm-up, 4 runs (180 atoms): 409 to 654 s each on 16 vCPUs (AMD EPYC, Intel Xeon).", "PBEsol single point without a core hole, in VASP, from a semilocal warm-up (180 atoms): 254 s on 16 vCPUs (AMD EPYC)."]}